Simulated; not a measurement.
{"formula": "C17H12N2O", "space_group": "P-1", "property": "band gap", "method": {"name": "HSE06, without phonons or spin–orbit coupling, but for the values that name the coupling", "program": "dft", "known_error": ""}, "notes": ["Coordinates of k are in the reciprocal axes of the conventional cell."], "structure": {"cell": {"a": 6.863, "b": 9.302, "c": 10.83, "alpha": 98.78, "beta": 106.42, "gamma": 103}, "sites": [["C", "2i", 0.0331, 0.1174, 0.257], ["C", "2i", 0.0418, 0.9689, 0.2547], ["C", "2i", 0.0589, 0.1473, 0.8735], ["C", "2i", 0.1404, 0.2309, 0.3717], ["C", "2i", 0.1554, 0.9343, 0.3693], ["C", "2i", 0.2034, 0.4155, 0.9478], ["C", "2i", 0.2222, 0.4092, 0.0783], ["C", "2i", 0.253, 0.1957, 0.4861], ["C", "2i", 0.2452, 0.5574, 0.781], ["C", "2i", 0.2588, 0.0471, 0.4848], ["C", "2i", 0.2685, 0.5581, 0.916], ["C", "2i", 0.2675, 0.6414, 0.5854], ["C", "2i", 0.3007, 0.5419, 0.1767], ["C", "2i", 0.3195, 0.6718, 0.725], ["C", "2i", 0.347, 0.6899, 0.0189], ["C", "2i", 0.3622, 0.6827, 0.1474], ["C", "2i", 0.4464, 0.8208, 0.7939], ["H", "2i", 0.0578, 0.8491, 0.0754], ["H", "2i", 0.0585, 0.8564, 0.8319], ["H", "2i", 0.1346, 0.3465, 0.3729], ["H", "2i", 0.194, 0.1205, 0.9379], ["H", "2i", 0.1554, 0.4504, 0.7108], ["H", "2i", 0.1616, 0.8189, 0.3688], ["H", "2i", 0.1781, 0.3016, 0.104], ["H", "2i", 0.3347, 0.2839, 0.5759], ["H", "2i", 0.3115, 0.5359, 0.2775], ["H", "2i", 0.3442, 0.0181, 0.5739], ["H", "2i", 0.3926, 0.8002, 0.9978], ["H", "2i", 0.4195, 0.7863, 0.2241], ["O", "2i", 0.1284, 0.293, 0.8469], ["N", "2i", 0.2219, 0.6144, 0.4713], ["N", "2i", 0.4498, 0.0571, 0.1511]], "relaxed_in": "r²SCAN+rVV10", "starting_structure": "a measured one from the Crystallography Open Database"}, "values": {"band_gap_eV": 2.64, "gap_type": "indirect, but nearly direct", "valence_top_at": "zone-boundary point k = (0, 0, 0.5)", "conduction_bottom_at": "Γ", "least_direct_gap_eV": 2.65, "least_direct_gap_at": "Γ", "band_gap_with_spin_orbit_eV": 2.64}, "ground_state": {"method": "r²SCAN+rVV10", "program": "dft", "energy_above_hull_meV_per_atom": 273, "band_gap_eV": 1.95, "magnetic_order": "none"}, "notes_on_the_results": {"notes": ["Spin–orbit coupling doesn't change the gap in r²SCAN on this structure, and so is taken not to change HSE06's.", "The remaining notes are on the crystal's structure and ground state.", "Its volume ends 8% smaller than in the measured structure from which it began. The calculation leaves out thermal and zero-point expansion."]}, "run_times": {"this_property": ["HSE06 single point with band energies (64 atoms, 18 k-points, bands at 6 k-points): 36 s on 32 vCPUs (Intel Xeon).", "r²SCAN single point, 2 runs (64 atoms): 14 s (72 k-points) and 15 s (18 k-points) on 16 vCPUs.", "r²SCAN single point with band energies, 2 runs (64 atoms, 18 k-points): 21 s (bands at 45 k-points) and 36 s (bands at 79 k-points) on 16 vCPUs (Intel Xeon).", "r²SCAN+SOC single point with band energies (64 atoms, 18 k-points, with a search for the band edges over many further k-points): 33 s on 16 vCPUs (AMD EPYC).", "Together these used 51 vCPU-minutes.", "Of these, the runs added for a study of the band edges with spin–orbit coupling (methods run: r²SCAN, r²SCAN+SOC) used 32 vCPU-minutes.", "A calculation may also rest on runs that weren't added for it."]}}